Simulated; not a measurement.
{"formula": "Rb2Mg5As4", "space_group": "Cmcm", "property": "point defect", "of": {"defect": "Cu on Mg's site", "site": ["Mg", "8g", 0.1441, 0.3741, 0.25]}, "method": {"name": "HSE06 supercell at one k-point, with the atoms held where r²SCAN+rVV10 left them after a search in PBEsol, and corrected for its size", "program": "VASP 6.6.1, with our DFT code for the band gap and the permittivities, and pydefect 0.10.1 for the correction", "known_error": "Twelve levels of V to Ni in five semiconductors, none an oxide or halide, lay 0.2 eV too near the valence band on average and up to 0.75; it binds localised holes less deeply than our study in r²SCAN, by up to 2 eV in the widest gaps."}, "notes": ["Charges from +3 to −3 were calculated, in a supercell of 66 atoms whose images lie 12.2 Å apart. There, at one mean-value k-point, away from Γ, VASP relaxed 23 defect structures with PBEsol, and then, with r²SCAN+rVV10, the best at each charge that the defect held. A relaxation stops, often at its first step in the second functional, once it is predicted to gain under 4 meV more in the first or 8 meV in the second, and that gain is counted. One that runs out of steps may have up to 50 meV left. The size correction (after Kumagai and Oba) uses a static permittivity of 11.1 to 12.8 by axis. Of three sites it is on the one that is lowest at a charge of −1, by 0.01 and 0.05 eV in PBEsol. Its other charges were started only there, and on another site its levels may differ.", "Where Cu has a partly filled d or f shell, its levels are less sure, since its structures and spins come from semilocal functionals, and a hybrid too can misplace such a shell.", "Only the nearest neighbours are listed, so longer bonds may be left out.", "The remaining notes are on the crystal's structure and ground state.", "The gap in r²SCAN+rVV10 is typically 20 to 30% too narrow, by our tests."], "caution": "Some of these results are doubtful; see the notes after them.", "structure": {"cell": {"a": 12.218, "b": 7.332, "c": 12.309}, "sites": [["Rb", "8e", 0.2123, 0, 0], ["Mg", "4c", 0, 0.0061, 0.25], ["Mg", "8f", 0, 0.3588, 0.6093], ["Mg", "8g", 0.1441, 0.3741, 0.25], ["As", "8f", 0, 0.2726, 0.0964], ["As", "8g", 0.1567, 0.7452, 0.25]], "relaxed_in": "r²SCAN+rVV10", "starting_structure": "a guess, made by putting other elements into another crystal's structure, and relaxing or resizing it with learned potentials"}, "values": {"host_band_gap_eV": 2.1, "stable_charges": [0, -1], "further_charges_may_be_stable": true, "transition_levels": [{"charges": "0/-1", "above_valence_band_eV": null, "below_conduction_band_eV": null}]}, "ground_state": {"method": "r²SCAN+rVV10", "program": "our DFT code", "energy_above_hull_meV_per_atom": 0, "magnetic_order": "none"}, "notes_on_the_results": {"notes": ["VASP then ran HSE06 on three of the defect's structures and on the perfect cell, with the atoms held. Those are the states that were stable in r²SCAN or might become so, with any other spin that lay lowest in PBEsol but that neither of the two could hold, and the hybrid hasn't tested any other charge. The valence-band top is the perfect cell's highest level, moved by r²SCAN's step from its k-point to the true top, and the gap of 2.1 eV is HSE06's by our DFT code.", "As the Fermi level rises through the gap, the defect's charge goes from 0 to −1. (0/−1) isn't settled: at a charge of 0, the study in r²SCAN, with self-interaction taken out, traps its hole, and the hybrid binds it less than that study does, and by under 0.6 eV if at all, on a structure from that study. It isn't known whether the defect can turn positive.", "Counting from the valence-band top, the study from r²SCAN+rVV10's energies, in the same gap, has (0/−1) at 0.77 eV. That study's energy at a charge of 0 isn't plain r²SCAN's, whose self-interaction tends to spread a carrier. The trapped hole's energy is taken from its orbital, as calculated in the same structure without that carrier.", "At a charge of −1, it has 4 As at 2.60 to 2.69 Å and 3 Mg at 2.93 to 3.04 Å, where Mg had 4 As at 2.61 to 2.73 Å and 3 Mg at 3.15 to 3.22 Å.", "With self-interaction taken out, the study in r²SCAN traps a hole 0.77 eV from the valence-band top, at a charge of 0. Methods can differ by half an eV or more on such a carrier, even on one structure.", "These further numbers aren't settled. A state at a charge of 0 isn't counted, since a carrier is bound less than in r²SCAN with its self-interaction taken out. If it is counted, then by HSE06's own states, at 0 and −1, (0/−1) lies 0.47 eV above the valence-band top.", "No starting structure put a second hole into the first one's distortion, so a state with two may lie lower than any here, which would deepen its level or add one."]}, "run_times": {"this_property": ["Our DFT code, r²SCAN single point (22 atoms, 16 k-points): 16 s on 4 vCPUs (Intel Xeon).", "Our DFT code, r²SCAN single point (22 atoms, 81 k-points): 9 s on 16 vCPUs (AMD EPYC).", "Our DFT code, r²SCAN single point with band energies, 2 runs (22 atoms, 16 k-points): 6 s (bands at 17 k-points) and 18 s (bands at 43 k-points) on 16 vCPUs.", "Our DFT code, r²SCAN single point with band energies, 2 runs (22 atoms): 28 s (16 k-points, bands at 8 k-points) and 37 s (32 k-points, bands at 4 k-points) on 4 vCPUs (Intel Xeon).", "Our DFT code, HSE06 single point with band energies (22 atoms, 24 k-points, bands at 1 k-point): 1.9 min on 32 vCPUs (Intel Xeon).", "Our DFT code, r²SCAN DFPT Γ-point phonons, permittivity and Born charges with their ground state (22 atoms, 32 k-points, further k-points of its own for the field's response): 2.5 min on 16 vCPUs (AMD EPYC).", "pydefect, finite-size charge corrections, 34 runs: 2 to 3 s each on 4 vCPUs, summing to 84 s.", "Its runs, timed or not, include those on the perfect crystal, and the semilocal search for the defect's structures."]}}